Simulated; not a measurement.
{"formula": "SnV3O9", "space_group": "Cc", "property": "relaxed structure and formation energy", "method": {"name": "r²SCAN+U (U = 1 eV on V)", "program": "dft", "known_error": "On oxides and halides with a U in our tests, it missed measured formation enthalpies by 0.03 eV per atom and volumes by 1% on average. Its competing phases and elements may have used any of our builds. Put on one zero, their energies agreed within 0.13 meV per atom in nine of ten, but about one magnetic run in fifty ended in another state."}, "notes": ["A learned potential took the relaxation's first steps, and DFT finished it. No distortion of lower symmetry was looked for, except any that an order of spins or orbitals brings, so the crystal may be unstable against one.", "The values with spin–orbit coupling rest on a further run, with no atom moved and the spins started along c. All the others leave it out.", "The hull is built from a list of measured and predicted phases of these elements, in the same method. Most of those were relaxed by a learned potential and then loosely by DFT, which in a few left the potential's cell as it was.", "The energies of the metals with a U, and of O₂, F₂ and Cl₂, each have a shift that is fitted to measured formation enthalpies.", "A label such as V1 counts that element's sites, in the structure's order.", "The formation energy is relative to grey Sn, V's fitted energy and O₂'s fitted energy.", "Our list of phases has no other structure of this formula, so none was compared.", "In our tests on six oxides and oxyhalides of Ti or V with one d electron, the gap in r²SCAN with a U was 0.1 to 0.7 eV too narrow in three, but about 0.8 too wide in the three whose measured gaps are only 0.1 to 0.2 eV.", "r²SCAN+U can choose the wrong magnetic order, or give one to a crystal that really has none.", "A U can give moments to a compound with one d electron that really has none, as it does the metal SrVO₃, and VO₂, whose ions really pair."], "caution": "Some of these results are doubtful; see the notes after them.", "structure": {"cell": {"a": 14.309, "b": 7.105, "c": 10.277, "beta": 126.4}, "sites": [["Sn", "4a", 0, 0.2454, 0], ["V", "4a", 0.127, 0.4051, 0.8166], ["V", "4a", 0.2528, 0.0352, 0.7539], ["V", "4a", 0.3676, 0.3997, 0.6778], ["O", "4a", 0.0189, 0.3616, 0.8359], ["O", "4a", 0.0951, 0.4582, 0.1597], ["O", "4a", 0.1479, 0.0941, 0.0941], ["O", "4a", 0.1921, 0.1821, 0.8156], ["O", "4a", 0.25, 0.4954, 0.504], ["O", "4a", 0.3235, 0.1726, 0.6962], ["O", "4a", 0.35, 0.1086, 0.4078], ["O", "4a", 0.4051, 0.4693, 0.3385], ["O", "4a", 0.4786, 0.3739, 0.6631]], "relaxed_in": "r²SCAN+U (U = 1 eV on V)", "before_relaxation": {"source": "a calculated one from the Alexandria database", "space_group": "Cc", "cell": {"a": 14.684, "b": 7.223, "c": 10.521, "beta": 126.53}, "sites": [["Sn", "4a", 0, 0.2438, 0], ["V", "4a", 0.1258, 0.4055, 0.8161], ["V", "4a", 0.2536, 0.0364, 0.7549], ["V", "4a", 0.3667, 0.3986, 0.6763], ["O", "4a", 0.0208, 0.3569, 0.8399], ["O", "4a", 0.093, 0.4543, 0.1599], ["O", "4a", 0.146, 0.0897, 0.0965], ["O", "4a", 0.1974, 0.1853, 0.8202], ["O", "4a", 0.2497, 0.4949, 0.5062], ["O", "4a", 0.3235, 0.1722, 0.6952], ["O", "4a", 0.3513, 0.1092, 0.4058], ["O", "4a", 0.4079, 0.4711, 0.3387], ["O", "4a", 0.4753, 0.3741, 0.6582]]}}, "values": {"formation_energy_eV_per_atom": -2.222, "energy_above_hull_meV_per_atom": 38, "band_gap_eV": 0.74, "gap_is_direct": false, "least_direct_gap_eV": 0.83, "density_g_per_cm3": 3.28, "volume_Å3_per_atom": 16.17, "magnetic_order": "ferromagnetic", "kind_of_order_is_decided_in_this_method": false, "net_moment_μB_per_formula_unit": 1.0, "formation_energy_with_spin_orbit_eV_per_atom": -2.22, "band_gap_with_spin_orbit_eV": 0.74, "dimensions_of_bonding": 3, "is_polar": true, "nearest_neighbours_Å": {"V–O": 1.68, "Sn–O": 2.03}, "neighbours": {"Sn": "6 O (2 at 2.03, 2 at 2.04 and 2 at 2.06 Å) [SnO₆ octahedron]", "V1": "4 O (2 at 1.70, 1 at 1.81 and 1 at 1.84 Å) [VO₄ tetrahedron, angles 100 to 118°]", "V2 and V3": "4 O at 1.68 to 1.78 Å [VO₄ tetrahedron]", "O1, O2, O3, O7, O8 and O9": "1 V at 1.68 to 1.70 Å and 1 Sn at 2.03 to 2.06 Å (V–O–Sn 136 to 151°)", "O4 and O5": "2 V at 1.70 to 1.84 Å (154 to 178° apart)", "O6": "2 V at 1.74 and 1.78 Å (149° apart)"}, "shortest_distances_of_other_pairs_Å": {"V–V": 3.4, "Sn–V": 3.48}, "lowest_mixture_of_other_formulas": [{"formula": "V3O7", "space_group": "C2/c", "share_of_atoms": 0.769, "formation_energy_eV_per_atom": -2.347, "structure_is_from": "the Materials Project"}, {"formula": "SnO2", "space_group": "P4_2/mnm", "share_of_atoms": 0.231, "formation_energy_eV_per_atom": -1.968, "structure_is_from": "the Materials Project"}], "energy_above_that_mixture_meV_per_atom": 38}, "notes_on_the_results": {"notes": ["Through its 6 O, Sn shares corners with 6 V. Through its 4 O, each V shares corners with 2 Sn and 2 V (V–O–V 149 to 178°).", "The magnetic order is undecided, since the lowest states are too close to rank with confidence.", "Occupations of the d shells' natural orbitals, out of 1 for each spin, with U = 1 eV on V: V1, majority 0.83, 0.33, 0.32, 0.28, 0.25 and minority 0.30, 0.28, 0.24, 0.23, 0.15; V2, majority 0.38, 0.35, 0.33 × 2, 0.29 and minority 0.35, 0.33, 0.31, 0.28, 0.27; V3, majority 0.44, 0.35, 0.33, 0.31, 0.30 and minority 0.34, 0.32, 0.30, 0.28, 0.25.", "The electrons with a U may settle in several states, and this is the lowest that a search found in this cell.", "The band gap is indirect, from the zone-boundary point k = (0.5, 0.5, 0) to the zone-boundary point k = (1, 0, 0). Both edges of the gap belong to the majority spin. The least direct gap within one spin lies at the zone-boundary point k = (1, 0, 0). Here k is in the reciprocal axes of the conventional cell."]}, "run_times": {"relaxation_and_ground_state": ["The learned potential PET-OMat, first guess at the structure, which DFT may not use (26 atoms): 9 s on 4 vCPUs (Intel Xeon).", "r²SCAN+U single point, 6 runs (26 atoms): from 19 s (16 k-points, spin-polarised, light settings) to 2.3 min (128 k-points, spin-polarised) on 4 vCPUs, summing to 5.5 min.", "r²SCAN+U single point, 13 runs (spin-polarised): from 18 s (26 atoms, 48 k-points, light settings) to 80 s (52 atoms, 60 k-points) on 16 vCPUs (AMD EPYC), summing to 8.2 min.", "r²SCAN+U search for the lowest filling of the orbitals, 2 runs (26 atoms, 2×2×2 k-mesh, spin-polarised, light settings): 34 to 45 s each on 4 vCPUs (Intel Xeon).", "r²SCAN+U relaxation (26 atoms, 24 k-points, spin-polarised, 9 steps): 2.0 min on 4 vCPUs (Intel Xeon Platinum 8375C).", "r²SCAN+U relaxation, 4 runs (26 atoms): from 32 s (48 k-points, spin-polarised, 2 steps) to 79 s (48 k-points, 9 steps) on 16 vCPUs, summing to 3.5 min.", "r²SCAN+U single point with band energies (26 atoms, 108 k-points, bands at 110 k-points, spin-polarised): 6 s on one H100 GPU.", "r²SCAN+U single point with band energies (26 atoms, 108 k-points, bands at 13 k-points, spin-polarised): 4.5 min on 4 vCPUs (Intel Xeon Platinum 8259CL).", "r²SCAN+U single point with band energies (26 atoms, 36 k-points, bands at 17 k-points, spin-polarised): 24 s on 16 vCPUs (AMD EPYC).", "r²SCAN+U+SOC single point with band energies (26 atoms, 36 k-points, bands at 17 k-points): 3.5 min on 16 vCPUs (AMD EPYC).", "Together these used 5.1 vCPU-hours and 6 s of an H100."]}}